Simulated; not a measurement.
{"formula": "CaPdPtGa2", "space_group": "I-4m2", "property": "plasma frequency and Fermi velocity", "method": {"name": "r²SCAN", "program": "The DFT code and BoltzTraP2 26.3.1", "known_error": "In our tests on 28 metals, its plasma frequencies missed the measured ones by 13% in the median and were mostly too high, most of all in the magnets Fe and FeSn, at 1.7 and 2.6 times the measured."}, "notes": ["BoltzTraP2 interpolated the bands from 525 irreducible k-points. The sums over the Fermi surface are at 300 K, without spin–orbit coupling. The plasma frequency is Drude's, unscreened. All electrons are taken to have one mean free path λ, which isn't calculated. Correlations that make electrons heavier are left out."], "values": {"plasma_frequency_eV": 4.68, "rms_fermi_velocity_1e5_m_per_s": 5.7, "resistivity_times_mean_free_path_1e-16_ohm_m2": 14.4, "lowest_plasma_frequency_eV": 4.42, "highest_plasma_frequency_eV": 5.15, "resistivity_times_mean_free_path_along_best_axis_1e-16_ohm_m2": 14.0, "resistivity_times_mean_free_path_along_worst_axis_1e-16_ohm_m2": 15.4}, "structure": {"cell": {"a": 4.184, "c": 10.626}, "sites": [["Ca", "2a", 0, 0, 0], ["Pd", "2c", 0, 0.5, 0.25], ["Pt", "2d", 0, 0.5, 0.75], ["Ga", "4e", 0, 0, 0.3795]], "relaxed_in": "r²SCAN", "starting_structure": "a calculated one from the Alexandria database"}, "ground_state": {"method": "r²SCAN", "program": "dft", "energy_above_hull_meV_per_atom": 57, "magnetic_order": "none"}, "notes_on_the_results": {"notes": ["The plasma frequency is 4.42 eV in the ab plane and 5.15 along c, with a root mean square of 4.68. On their own k-mesh, these sums have 0.48 states per eV and atom at the Fermi level.", "The resistivity times λ is 14.0 × 10⁻¹⁶ Ω m² in the ab plane and 15.4 along c, with a harmonic mean of 14.4.", "The remaining notes are on the crystal's structure and ground state.", "The crystal lies 57 meV per atom above another structure of this formula, one from OQMD in space group P4/nmm."]}, "run_times": {"this_property": ["r²SCAN single point with band energies, 4 runs (5 atoms, 512 k-points): from 21 s (bands at 89 k-points) to 48 s (bands at 320 k-points) on 4 vCPUs (Intel Xeon), summing to 2.4 min.", "r²SCAN single point with band energies (5 atoms, 512 k-points, bands at 525 k-points): 14 s on 16 vCPUs (Intel Xeon).", "BoltzTraP2, band interpolation and Boltzmann transport, 3 runs (5 atoms, 5 bands): from 9 s (89 irreducible k-points) to 12 s (525 irreducible k-points) on 4 vCPUs (Intel Xeon), summing to 33 s.", "Together these used 15 vCPU-minutes."]}}